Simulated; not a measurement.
{"formula": "Rb3KAu2Sb2", "space_group": "Pm", "property": "Mössbauer parameters", "of": {"nucleus": "121Sb"}, "method": {"name": "r²SCAN+rVV10", "program": "dft", "known_error": "In our tests its isomer shifts missed 16 measured ones by 0.5 mm/s on average, and its quadrupole couplings missed 83 measured ones of various elements, three of them Sb's, by 10% in the median."}, "notes": ["The parameters are for atoms at rest. Velocities are for the γ ray of 37.13 keV. The coupling is eQVzz, for the ground level's tabulated quadrupole moment Q of −543 mb (Stone, IAEA, INDC(NDS)-0833, 2021). A site's number counts its element's sites in the structure's order.", "The isomer shift is against InSb, from the density at the nucleus by a straight line that is fitted to the measured shifts of 16 sites. In our tests that line put InSb itself at +0.47 mm/s, and not at zero. How well it ranks similar crystals hasn't been tested.", "Spin–orbit coupling is left out, which can move the gradients at and beside Au and Sb. In our tests it moved some heavy elements' by next to nothing, and Bi's in Bi₂Se₃ by over half.", "The remaining notes are on the crystal's structure and ground state.", "The gap in r²SCAN+rVV10 is typically 20 to 30% too narrow, by our tests."], "structure": {"cell": {"a": 6.488, "b": 6.695, "c": 6.891, "beta": 107.61}, "sites": [["Rb", "1a", 0, 0, 0], ["Rb", "1a", 0.3498, 0, 0.6753], ["Rb", "1b", 0.0325, 0.5, 0.3111], ["K", "1b", 0.6866, 0.5, 0.6359], ["Au", "2c", 0.5139, 0.2517, 0.1619], ["Sb", "1a", 0.7675, 0, 0.4255], ["Sb", "1b", 0.2692, 0.5, 0.8866]], "relaxed_in": "r²SCAN+rVV10", "starting_structure": "a calculated one from the Open Quantum Materials Database"}, "values": {"sites": {"Sb1": {"isomer_shift_mm_per_s": 1.0, "quadrupole_coupling_mm_per_s": 6.71, "Vzz_1e21_V_per_m2": -15.3, "asymmetry": 0.17, "Vzz_axis": "at 88° to its shortest bond (to Au)"}, "Sb2": {"isomer_shift_mm_per_s": 1.01, "quadrupole_coupling_mm_per_s": 5.45, "Vzz_1e21_V_per_m2": -12.4, "asymmetry": 0.14, "Vzz_axis": "at 88° to its shortest bond (to Au)"}}, "mean_isomer_shift_mm_per_s": 1.01}, "ground_state": {"method": "r²SCAN+rVV10", "program": "dft", "energy_above_hull_meV_per_atom": 3, "magnetic_order": "none"}, "notes_on_the_results": {"notes": ["By Löwdin's projections, Sb1's valence shell holds 1.74 s and 4.41 p electrons, of which the p orbital along the axis of Vzz holds 1.64 electrons, and the two across it 1.39 each on average; Sb2's valence shell holds 1.74 s and 4.40 p electrons, of which the p orbital along the axis of Vzz holds 1.62 electrons, and the two across it 1.39 each on average. These counts move charge from anions to cations, so they compare only between sites with like neighbours, and to about 0.03 electron. In our tests such counts followed large changes of a gradient, but not always those of about 10%. In a few test crystals an s electron was worth about −19 mm/s of shift, and a p electron +1."]}, "run_times": {"this_property": ["r²SCAN+rVV10 single point with electric field gradients (8 atoms, 150 k-points): 55 s on 4 vCPUs (Intel Xeon).", "r²SCAN+rVV10 single point (8 atoms, 150 k-points): 2.1 min on 4 vCPUs (Intel Xeon).", "Together these used 12 vCPU-minutes."]}}